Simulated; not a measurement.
{"formula": "Bi2Pt2O7", "space_group": "Fd-3m", "property": "band gap", "method": {"name": "HSE06, without phonons or spin–orbit coupling, but for the values that name the coupling", "program": "dft", "known_error": "We have no test on such crystals, and in our tests on nine compounds of Pd, Pt or Ir without moments, none an oxide, fluoride or chloride, HSE06 missed the measured gap by 0.3 eV on average, either way."}, "notes": ["The change that spin–orbit coupling makes to the gap is from HSE06 made self-consistent with it.", "The remaining notes are on the crystal's structure and ground state.", "The ground state's two gaps alone don't show whether spin–orbit coupling has inverted the bands."], "values": {"band_gap_eV": 2.09, "gap_type": "indirect", "valence_top_at": "Γ", "conduction_bottom_at": "X", "least_direct_gap_eV": 2.25, "least_direct_gap_at": "Γ", "band_gap_with_spin_orbit_eV": 1.83, "least_direct_gap_with_spin_orbit_eV": 1.92}, "structure": {"origin_choice": 2, "cell": {"a": 10.423}, "sites": [["Bi", "16c", 0, 0, 0], ["Pt", "16d", 0.5, 0.5, 0.5], ["O", "8a", 0.125, 0.125, 0.125], ["O", "48f", 0.4183, 0.125, 0.125]], "relaxed_in": "r²SCAN", "starting_structure": "a calculated one from the Materials Project"}, "ground_state": {"method": "r²SCAN", "program": "dft", "energy_above_hull_meV_per_atom": 11, "band_gap_eV": 1.03, "band_gap_with_spin_orbit_eV": 0.78, "magnetic_order": "none"}, "run_times": {"this_property": ["HSE06 single point (22 atoms, 4×4×4 k-mesh): 39 s on 16 vCPUs (Intel Xeon).", "HSE06+SOC single point with band energies (22 atoms, 4×4×4 k-mesh, bands at 1 k-point): 5.1 min on 32 vCPUs (AMD EPYC).", "Together these used 2.9 vCPU-hours."]}}